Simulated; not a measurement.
{"conductor": "Rh (fcc)", "boundary": "Σ5 (001) twist boundary", "disorientation_deg": 36.9, "series": ["The resistance of grain boundaries in Rh (fcc): twist on (001)", "The resistance of the Σ5 (001) twist boundary in cubic conductors"], "method": "Landauer transmission at zero bias between two semi-infinite perfect crystals, from plane-wave PAW DFT in our DFT code, in r²SCAN, PBEsol and LAK (the meta-GGA of Lebeda, Aschebrock and Kümmel), all on one structure. The junction's potential comes from a slab of 140 atoms, with about 15 Å or more of each crystal, k-points that span 38 Å or more, a Gaussian smearing of 0.1 eV and no search for lower electronic states. The program then solved that slab again with Fermi–Dirac occupations at 300 K, on k-points that it chose for an error of 1% in the resistance (256 inequivalent ones in r²SCAN, where the table of runs counts the first run's). Each crystal's potential comes from a bulk run of its own. The plane waves fade out smoothly around 450 eV in r²SCAN, 360 eV in PBEsol and 570 eV in LAK. The conductance per area, G, is averaged over the electrons' energies at 300 K, with the atoms at rest, and is summed over 644 inequivalent k-points in r²SCAN, which the program refined. With G₁ and G₂ the perfect crystals' ballistic conductances, the specific resistance is 1/G − (1/G₁ + 1/G₂)/2, a formula that takes the arriving electrons' directions to be randomised. 1 fΩ m² is 10⁻¹⁵ Ω m².", "structure_found_by": "The clean boundary is flat, ordered and at 0 K. 1,241 trials on interatomic potentials, ranked by the learned potential PET-MAD, proposed its forms. r²SCAN relaxed the best in a periodic bicrystal, whose boundaries are about 15 Å apart, and this is the lowest that ended soundly, or the simplest that ties with it. It was then set between two perfect crystals at r²SCAN's lattice, which were held at the offset of that bicrystal's grains, and r²SCAN relaxed the 23 Å between them again, in a slab with about 7 Å or more of each.", "tests": "On 15 ordered grain boundaries in 11 conductors, 25 Å of each crystal in the slab changed the resistance by at most 0.5%. Relaxing a region about 10 Å thicker around each of those boundaries changed its resistance by at most 2%. As a second code, SIESTA with TBtrans repeated 200 of our smaller ordered boundaries in PBEsol, on the same structures and by the same formula. Of those, 95 had a guest, and 183 were drawn at random. It gave no result on 2 more. Our DFT code's whole resistance differed from SIESTA's by a median 1.3%, and by at most 20%.", "lab_check": "This method missed its lab check. As a share of what measured polycrystals show for each boundary crossed, which is itself uncertain by up to twofold, the median resistance of clean coincidence boundaries was about 90% in Al, 20% in Cu and 20% in Ni. Against less certain measurements it was about 50% in Au and 80% in Mo. Aluminium's coherent twin resisted 9 times as much as in its one measurement, in each of two programs. Earlier studies by this method missed too, as real boundaries in bulk metals resisted more than the calculated ones.", "results": {"r²SCAN": {"specific_resistance_fOhm_m2": 0.398, "conductance_per_fOhm_m2": 1.223, "perfect_crystal's_ballistic_conductance_per_fOhm_m2": 2.38, "percent_of_channels_reflected": 48.6, "percent_that_must_reflect_for_want_of_a_channel_at_the_same_wavevector_of_this_cell": 5.0, "program's_estimate_of_the_k_sum's_error_in_the_conductance_percent": 0.8}, "PBEsol": {"specific_resistance_fOhm_m2": 0.42, "conductance_per_fOhm_m2": 1.185, "perfect_crystal's_ballistic_conductance_per_fOhm_m2": 2.36, "percent_of_channels_reflected": 49.8, "percent_that_must_reflect_for_want_of_a_channel_at_the_same_wavevector_of_this_cell": 5.0, "program's_estimate_of_the_k_sum's_error_in_the_conductance_percent": 0.8}, "LAK": {"specific_resistance_fOhm_m2": 0.375, "conductance_per_fOhm_m2": 1.263, "perfect_crystal's_ballistic_conductance_per_fOhm_m2": 2.4, "percent_of_channels_reflected": 47.3, "percent_that_must_reflect_for_want_of_a_channel_at_the_same_wavevector_of_this_cell": 4.0, "program's_estimate_of_the_k_sum's_error_in_the_conductance_percent": 0.8}}, "range_across_methods_as_percent_of_their_mean": 11.5, "resistivity_that_one_such_boundary_across_a_line_every_10_nm_would_add_uOhm_cm": {"r²SCAN": 3.98, "PBEsol": 4.2, "LAK": 3.75}, "copper_calculated_likewise": {"boundary": "Σ5 (001) twist boundary", "specific_resistance_fOhm_m2": {"r²SCAN": 0.158, "PBEsol": 0.16, "LAK": 0.156}, "this_boundary's_over_that": {"r²SCAN": 2.5, "PBEsol": 2.6, "LAK": 2.4}}, "the_boundary": {"about": "In r²SCAN, for the clean boundary in the periodic bicrystal. A bond joins atoms within 3.24 Å. An atom is disturbed if its neighbours lie, as a root mean square, over a tenth of the shortest bond from their places in either grain.", "lattice_constants_A": [3.801, 3.801, 3.801], "energy_J_m2": 1.203, "excess_volume_A3_per_A2": 0.25, "repeat's_area_A2": 36.1, "the_boundary's_plane_is": "no mirror or glide plane", "disturbed_atoms_per_nm2": 27.7, "net_bonds_missing_per_nm2": 22.2, "shortest_distances_A": {"bicrystal": {"Rh–Rh": 2.46}, "bulk": {"Rh–Rh": 2.69}}}, "its_electrons": {"method": "r²SCAN", "percent_reflected_at_0.15_eV_below_the_Fermi_level_at_it_and_0.15_eV_above": [51, 49, 48], "least_and_most_Bader_charge_e": {"between_the_crystals": {"Rh": [-0.02, 0.01]}, "in_the_lower_crystal": {"Rh": 0.0}}}, "structure": {"repeat_in_the_plane_A": [[6.0093, 0.0, 0.0], [0.0, 6.0093, 0.0]], "lower_crystal": {"fills_the_heights_below_A": 2.977, "vectors_A": [[-1.2019, 2.4037, 0.0], [-2.4037, -1.2019, 0.0], [1.8028, -0.6009, 1.9003]], "atoms_A": [["Rh", 4.807, 2.404, 7.728]]}, "atoms_between_A": [["Rh", 1.204, 3.605, 3.927], ["Rh", 4.808, 2.403, 3.925], ["Rh", 2.402, 1.201, 3.927], ["Rh", 0.0, -0.002, 3.927], ["Rh", 3.606, 4.809, 3.927], ["Rh", 3.004, 3.004, 5.82], ["Rh", 0.602, 1.802, 5.82], ["Rh", 4.207, 0.599, 5.82], ["Rh", 1.803, 5.408, 5.826], ["Rh", 5.409, 4.207, 5.82], ["Rh", 4.808, 2.403, 7.721], ["Rh", 0.001, 0.005, 7.725], ["Rh", 3.606, 4.8, 7.725], ["Rh", 2.411, 1.2, 7.725], ["Rh", 1.196, 3.605, 7.725], ["Rh", 4.206, 0.591, 9.627], ["Rh", 1.804, 5.407, 9.625], ["Rh", 0.61, 1.8, 9.627], ["Rh", 2.997, 3.005, 9.627], ["Rh", 5.411, 4.213, 9.627], ["Rh", 4.809, 2.402, 11.503], ["Rh", 0.013, -0.006, 11.54], ["Rh", 2.401, 1.188, 11.54], ["Rh", 3.594, 4.81, 11.54], ["Rh", 1.207, 3.616, 11.54], ["Rh", 3.021, 2.981, 13.358], ["Rh", 5.388, 4.189, 13.359], ["Rh", 0.587, 1.822, 13.359], ["Rh", 4.229, 0.614, 13.358], ["Rh", 1.804, 5.406, 13.607], ["Rh", 4.81, 2.399, 15.405], ["Rh", 1.226, 1.181, 15.654], ["Rh", 3.593, 5.982, 15.653], ["Rh", 0.018, 4.824, 15.654], ["Rh", 2.385, 3.616, 15.654], ["Rh", 5.407, 0.608, 17.473], ["Rh", 0.592, 2.995, 17.473], ["Rh", 4.214, 4.189, 17.473], ["Rh", 3.02, 1.801, 17.472], ["Rh", 1.806, 5.403, 17.509], ["Rh", 2.409, 3.592, 19.386], ["Rh", -0.005, 4.8, 19.386], ["Rh", 3.617, -0.004, 19.386], ["Rh", 4.811, 2.398, 19.387], ["Rh", 1.203, 1.204, 19.386], ["Rh", 3.008, 1.79, 21.287], ["Rh", 4.203, 4.2, 21.287], ["Rh", 0.604, 3.005, 21.287], ["Rh", 1.806, 5.402, 21.292], ["Rh", 5.418, 0.595, 21.287], ["Rh", 4.811, 2.397, 23.187], ["Rh", 3.61, -0.006, 23.192], ["Rh", 2.407, 3.598, 23.192], ["Rh", 1.205, 1.197, 23.192], ["Rh", 0.003, 4.801, 23.192], ["Rh", 0.605, 2.996, 25.086], ["Rh", 5.411, 0.594, 25.086], ["Rh", 4.212, 4.2, 25.086], ["Rh", 3.008, 1.798, 25.086], ["Rh", 1.806, 5.402, 25.088]], "upper_crystal": {"fills_the_heights_above_A": 26.035, "vectors_A": [[-2.4037, 1.2019, 0.0], [-1.2019, -2.4037, 0.0], [1.8028, 0.6009, 1.9003]], "atoms_A": [["Rh", -1.198, 2.397, 23.185]]}}, "run_times": ["r²SCAN relaxation between two leads, in our DFT code (100 atoms): 15 s on one H200.", "r²SCAN transmission in our DFT code (140 atoms): 559 s on one H200.", "PBEsol transmission in our DFT code (140 atoms): 432 s on one H200.", "LAK transmission in our DFT code (140 atoms): 2,313 s on one H200."]}